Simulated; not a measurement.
{"title": "GeH₃SiH₃(g) → GeH₂SiH₃* + H*, at neighbouring atoms of two dimers in one row (bare Si and bare Si) on Si(001)-2×1", "sort": "dissociative adsorption", "process": "epitaxy on Si from the vapour, or its doping, pretreatment or contamination", "equation": "GeH₃SiH₃(g) → GeH₂SiH₃* + H*", "surface": "Si(001)-2×1: rows of dimers, eight to a cell. It is clean. The site is neighbouring atoms of two dimers in one row (Si and Si), which are bare. In the equation, * marks a group on the surface.", "molecules": ["germylsilane"], "series": [{"series": "dissociative adsorption, as the reaction changes (crystal: Si; face: (001)-2×1; cover of the other sites: none; at neighbouring atoms of two dimers in one row (bare Si and bare Si))", "what_changes": "the reaction", "here": "GeH₃SiH₃(g) → GeH₂SiH₃* + H*"}, {"series": "dissociative adsorption, as the site changes (reaction: GeH₃SiH₃(g) → GeH₂SiH₃* + H*; crystal: Si; face: (001)-2×1; cover of the other sites: none)", "what_changes": "the site", "here": "at neighbouring atoms of two dimers in one row (bare Si and bare Si)"}, {"series": "dissociative adsorption, as the crystal changes (reaction: GeH₃SiH₃(g) → GeH₂SiH₃* + H*; face: (001)-2×1; cover of the other sites: none; site: neighbouring atoms of two dimers in one row)", "what_changes": "the crystal", "here": "Si, at neighbouring atoms of two dimers in one row (bare Si and bare Si)"}, {"series": "dissociative adsorption, as the cover of the other sites changes (reaction: GeH₃SiH₃(g) → GeH₂SiH₃* + H*; crystal: Si; face: (001)-2×1; at neighbouring atoms of two dimers in one row (bare Si and bare Si))", "what_changes": "the cover of the other sites", "here": "none"}], "method": {"slab": "The slab has 7 atomic layers, and was built at the bulk's r²SCAN+rVV10 lattice constants. Its lowest two layers are held, as is the underside's ending of H. The top's reconstruction and cover were chosen, and weren't tested against others. For this record DFT relaxed all but the 64 held atoms of the slab's 144 (Si₁₁₂H₃₂), in a periodic cell of 15.37 by 15.37 Å at 90° (2.36 nm²) that is 27.5 Å high. Any DFT that went into making the slab beforehand, as for its lattice constants, was done in our DFT code, another plane-wave PAW code.", "dft": "Plane-wave PAW DFT in VASP 6.6.1, with a cutoff of 500 eV, the single k-point (0.25, 0.25), Gaussian smearing of 0.02 eV and a dipole correction. Each gas is one molecule in a box, at the same cutoff. The PAW datasets are VASP's Ge_d, H_GW and Si, whose projectors are applied in real space on slabs. Structures were converged on r²SCAN+rVV10's own forces, to 0.03 eV/Å unless a doubt says otherwise, by our optimiser, in which a learned potential only chooses the next point. Each energy is then a single point from a fresh start, with its total moment held at a whole number. Where a closed shell on a slab had orbitals that polarise easily, or a narrow gap, a start with opposed moments was tried too, and a triplet if that won, if the gap was narrow or, in r²SCAN+rVV10, if one atom had filled and empty levels close together. A molecule with a small gap was tried at other total moments. Other methods began from r²SCAN+rVV10's moments, and on a slab kept an open shell's total. The lowest state is given, and that search can miss a lower one. The values in HSE06-D3(BJ), rev-vdW-DF2 and RPBE are such single points on r²SCAN+rVV10's structures, and not those methods' own minima or saddles. RPBE has no dispersion term, so can put a state that dispersion binds, as it does a large adsorbed molecule, far too high. Short launches in RPBE start each run, seed its spins, and print the charges of r²SCAN+rVV10's orbitals, which they then hold still. Their energies and forces, of which VASP can warn, aren't used.", "search": "Paths were searched with the potential PET-MAD (PET-MAD-S 1.6, learned from r²SCAN without spin), with D3(BJ) added. From 2 choices of reacting atoms it relaxed 112 poses with the bonds half made, tried to climb from 21 of them to saddles, and drove the bonds from 10 other starts, and found 8 paths, repeats included. 4 of the lowest paths were then tried in DFT. The record gives one that runs downhill from the gas if there is one, and otherwise the lowest, preferring those without side reactions. Each saddle has a negative curvature in DFT, and was followed down on both sides. A lower path, or another reaction altogether, may exist. Any barrier between the gas and the path's start wasn't searched for in DFT.", "zero_point_terms": "They are harmonic, from the vibrations of 15 atoms at and around the reacting bonds, with all the others held. Each is for r²SCAN+rVV10's own states, and needn't suit a method whose value is between others. DFT's are from central differences of 0.03 Å, which soften the turning of an X–H, so that a free H₂'s or HF's reads up to about 200i cm⁻¹. "}, "known_errors": ["This sort of step missed our check against measurements. Against 3 measured activation energies of hydrides' and HCl's sticking on Si(001) and Ge(001), with zero-point terms added and the lowest of our mechanisms for each, r²SCAN+rVV10 was off by 0.33 eV on average (98% of their mean size), and too low in each. On the same structures the error was 0.26 eV (77%) in HSE06-D3(BJ), 0.21 eV (62%) in rev-vdW-DF2, 0.19 eV (57%) in RPBE. An apparent activation energy of sticking is only a rough measure of the saddle's energy from the gas. These checks, and any counts of repeated searches, are from calculations in our DFT code, another code. On our DFT code's structures for 81 cases, VASP's barriers and energies differed from that code's by a mean 0.016 eV in r²SCAN+rVV10 (1.4% of their mean size), by 0.009 eV or less in HSE06-D3(BJ) and RPBE (under 1%), and by 0.031 eV in rev-vdW-DF2 (3%). In the 38 quickest of 64 cases that were repeated whole, r²SCAN+rVV10's values differed by a median 0.013 eV (1%). But three of those searches ended with another path or site, and had values up to fourfold, or 1.5 eV, apart.", "In 94 random steps of this kind, a second search with two to four times the tries found a path more than 0.1 eV lower, or one with no barrier, in 6, where barriers averaged 1.0 eV. Six slower ones hadn't ended, and neither search can find a mechanism that wasn't among its routes.", "In our DFT code, a finer k-mesh moved barriers and reaction energies by under 0.01 eV on average (under 1%), and by 0.17 eV at most.", "Energies are electronic ones, extrapolated to no smearing, with no zero-point, thermal or entropy terms and no spin–orbit coupling. They hold for this slab and coverage, and the slab's size wasn't varied for this case."], "reacting_bonds": {"site_and_mechanism": "GeH₂SiH₃ goes to a surface Si atom and H to the other", "bonds_to_form": ["Ge145–Si11", "H150–Si15"], "bonds_to_break": ["Ge145–H150"]}, "outcome": "One saddle was found on the path.", "values": [{"quantity": "barrier", "definition": "The energy of the saddle less that of the adsorbed complex. The path itself starts 0.09 eV above the latter, and no barrier between those two was calculated.", "eV": {"r²SCAN+rVV10": 0.24, "HSE06-D3(BJ)": 0.35, "rev-vdW-DF2": 0.26, "RPBE": 0.21}, "agreement": "The slab's 3 methods with dispersion span 0.11 eV, or 46% of r²SCAN+rVV10's value.", "zero_point_term_to_add_eV": {"r²SCAN+rVV10": -0.05}}, {"quantity": "saddle's energy from the gas", "definition": "The energy of the saddle less that of the reactants apart. It's negative where the saddle lies below the gas's level.", "eV": {"r²SCAN+rVV10": -0.5, "HSE06-D3(BJ)": -0.56, "rev-vdW-DF2": -0.45, "RPBE": 0.27}, "agreement": "The slab's 3 methods with dispersion agree on the sign, and span 0.11 eV, or 22% of r²SCAN+rVV10's value. RPBE, without dispersion, has the opposite sign to r²SCAN+rVV10.", "zero_point_term_to_add_eV": {"r²SCAN+rVV10": -0.04}}, {"quantity": "reverse barrier", "definition": "The energy of the saddle less that of the path's end.", "eV": {"r²SCAN+rVV10": 1.87, "HSE06-D3(BJ)": 1.87, "rev-vdW-DF2": 1.7, "RPBE": 1.77}, "agreement": "The slab's 3 methods with dispersion span 0.17 eV, or 9% of r²SCAN+rVV10's value.", "zero_point_term_to_add_eV": {"r²SCAN+rVV10": -0.06}}, {"quantity": "largest rise", "definition": "Each method's own largest rise from one state to a later one, between the reactants and the products, among the states that it calculated. In r²SCAN+rVV10 it's from the adsorbed complex to the saddle.", "eV": {"r²SCAN+rVV10": 0.24, "HSE06-D3(BJ)": 0.35, "rev-vdW-DF2": 0.26, "RPBE": 0.27}, "agreement": "The slab's 3 methods with dispersion span 0.11 eV, or 46% of r²SCAN+rVV10's value.", "zero_point_term_to_add_eV": {"r²SCAN+rVV10": -0.05}}, {"quantity": "adsorption energy", "definition": "The energy of the adsorbed complex less that of the reactants apart. It's negative where the gas binds, before it reacts. Only places near the reacting sites were searched.", "eV": {"r²SCAN+rVV10": -0.74, "HSE06-D3(BJ)": -0.91, "rev-vdW-DF2": -0.71, "RPBE": 0.06}, "agreement": "The slab's 3 methods with dispersion agree on the sign, and span 0.20 eV, or 27% of r²SCAN+rVV10's value. RPBE, without dispersion, has the opposite sign to r²SCAN+rVV10.", "zero_point_term_to_add_eV": {"r²SCAN+rVV10": 0.01}}, {"quantity": "reaction energy", "definition": "The energy of the path's end less that of the reactants apart. It's negative where the step releases energy. The product is the minimum in which this path ends, and may not be the lowest.", "eV": {"r²SCAN+rVV10": -2.37, "HSE06-D3(BJ)": -2.43, "rev-vdW-DF2": -2.15, "RPBE": -1.5}, "agreement": "The slab's 3 methods with dispersion agree on the sign, and span 0.28 eV, or 12% of r²SCAN+rVV10's value. RPBE, without dispersion, has the same sign as r²SCAN+rVV10.", "zero_point_term_to_add_eV": {"r²SCAN+rVV10": 0.02}}, {"quantity": "reaction energy to the lowest product found", "definition": "The same equation's energy, to the lowest product of a separate search over sites and conformers, which a learned potential proposed and DFT relaxed. No path to that product was calculated. This case's series take this value. Its route or site, before it relaxed: GeH₂SiH₃ goes to a surface Si atom and H to the other. In it Si11 is bonded to Si23, Si27, Ge145 and Si12; Si15 is bonded to H150, Si27, Si31 and Si16; Ge145 is bonded to H152, H151, Si11 and Si146; H150 is bonded to Si15. It's the lower of the two in r²SCAN+rVV10, but in RPBE the product of the plain reaction energy lies lower. It has unpaired, opposed spins, unlike the path's end.", "eV": {"r²SCAN+rVV10": -2.6, "HSE06-D3(BJ)": -2.68, "rev-vdW-DF2": -2.19, "RPBE": -1.45}, "agreement": "The slab's 3 methods with dispersion agree on the sign, and span 0.49 eV, or 19% of r²SCAN+rVV10's value. RPBE, without dispersion, has the same sign as r²SCAN+rVV10."}], "rate_constants": {"about": "log₁₀ of rates in s⁻¹ over one saddle at one site, by harmonic transition-state theory. Each takes its method's energies, and r²SCAN+rVV10's quantum vibrations of the atoms that the zero-point terms cover, with those under 50 cm⁻¹ raised to that. The spread is that of the methods with dispersion. It isn't the whole error, since tunnelling, other paths, anharmonic motion and the other atoms' entropy are left out. None is given where a barrier is too low for the theory, or from a molecule that the method binds by under 3kT. They haven't been checked against measurements, and aren't rates of growth or etching.", "tables": [{"of": "From the gas over the saddle. It's for a free site and an ideal gas at 1 Torr, and holds while adsorbed molecules mostly desorb again. None is given where they would mostly fill the site.", "rates": [{"celsius": 400, "log10_per_second": {"r²SCAN+rVV10": 4.1, "HSE06-D3(BJ)": 4.5, "rev-vdW-DF2": 3.7, "RPBE": -1.7}, "spread_in_decades": 0.8}, {"celsius": 600, "log10_per_second": {"r²SCAN+rVV10": 3.3, "HSE06-D3(BJ)": 3.7, "rev-vdW-DF2": 3.0, "RPBE": -1.1}, "spread_in_decades": 0.7}, {"celsius": 800, "log10_per_second": {"r²SCAN+rVV10": 2.9, "HSE06-D3(BJ)": 3.2, "rev-vdW-DF2": 2.7, "RPBE": -0.7}, "spread_in_decades": 0.5}, {"celsius": 1000, "log10_per_second": {"r²SCAN+rVV10": 2.6, "HSE06-D3(BJ)": 2.9, "rev-vdW-DF2": 2.4, "RPBE": -0.4}, "spread_in_decades": 0.5}]}, {"of": "From the adsorbed complex over the saddle. The molecule can desorb instead, so this doesn't rank gases by how readily they react.", "rates": [{"celsius": 400, "log10_per_second": {"r²SCAN+rVV10": 10.2, "HSE06-D3(BJ)": 9.4, "rev-vdW-DF2": 10.0, "RPBE": null}, "spread_in_decades": 0.8}, {"celsius": 600, "log10_per_second": {"r²SCAN+rVV10": 10.5, "HSE06-D3(BJ)": 9.9, "rev-vdW-DF2": 10.4, "RPBE": null}, "spread_in_decades": 0.6}, {"celsius": 800, "log10_per_second": {"r²SCAN+rVV10": 10.7, "HSE06-D3(BJ)": 10.2, "rev-vdW-DF2": 10.6, "RPBE": null}, "spread_in_decades": 0.5}, {"celsius": 1000, "log10_per_second": {"r²SCAN+rVV10": 10.9, "HSE06-D3(BJ)": 10.4, "rev-vdW-DF2": 10.8, "RPBE": null}, "spread_in_decades": 0.5}]}, {"of": "Backwards from the path's end over the saddle.", "rates": [{"celsius": 400, "log10_per_second": {"r²SCAN+rVV10": -1.2, "HSE06-D3(BJ)": -1.2, "rev-vdW-DF2": 0.1, "RPBE": -0.4}, "spread_in_decades": 1.3}, {"celsius": 600, "log10_per_second": {"r²SCAN+rVV10": 1.9, "HSE06-D3(BJ)": 1.9, "rev-vdW-DF2": 2.9, "RPBE": 2.5}, "spread_in_decades": 1.0}, {"celsius": 800, "log10_per_second": {"r²SCAN+rVV10": 3.9, "HSE06-D3(BJ)": 3.9, "rev-vdW-DF2": 4.7, "RPBE": 4.4}, "spread_in_decades": 0.8}, {"celsius": 1000, "log10_per_second": {"r²SCAN+rVV10": 5.3, "HSE06-D3(BJ)": 5.3, "rev-vdW-DF2": 5.9, "RPBE": 5.7}, "spread_in_decades": 0.6}]}]}, "notes": ["HSE06-D3(BJ)'s exact exchange is on VASP's coarser grid (PRECFOCK = Fast). "], "states": {"about": "All of these are r²SCAN+rVV10's, unless a key names another method. An atom's number is its place in the cell, and a bonded neighbour is any atom within about 1.3 times the sum of the covalent radii, which at a saddle can be a mere contact. Energies count from the surface before the step, with any arriving gas far away. An imaginary wavenumber is from DFT's curvature along a direction that the optimiser's model gave, so its size is roughly a lower limit. Stiff vibrations are the harmonic ones above 1300 cm⁻¹, of the atoms around the reacting bonds alone. A slab's gap and edges are those of the whole thin slab at its k-points, surface states and underside included, so they aren't the material's own. Those points omit Γ, so they can overstate even the slab's gap, and serve only to compare states. Where a molecule has no bound empty level, its LUMO is a state of its box. The dipole is the whole cell's, and is positive where its positive end is on top. Bader's charges are left out where their basins were doubtful, and on a slab with covalent bonds between like atoms, where their signs can mislead. Hirshfeld's are on another scale, and are usually several times smaller. ", "in_order": [{"state": "the surface before the step", "is": "a minimum", "bonded_neighbours_Å": {"Si11": "Si12 2.34, Si23 2.39, Si27 2.39", "Si15": "Si27 2.33, Si31 2.33, Si16 2.34"}, "hirshfeld_charges_e": {"Si11": -0.08, "Si15": 0.1}, "gap_eV": {"r²SCAN+rVV10": 0.58, "HSE06-D3(BJ)": 0.94}, "band_edges_from_the_vacuum_eV": {"r²SCAN+rVV10": {"highest_filled": -5.35, "lowest_empty": -4.77}, "HSE06-D3(BJ)": {"highest_filled": -5.5, "lowest_empty": -4.56}}, "dipole_e_Å": -0.33}, {"state": "the arriving gas", "is": "a molecule of GeSiH₆", "lengths_Å": {"Ge145–H150": 1.53}, "stiff_vibrations_per_cm": [2130, 2144, 2145, 2215, 2228, 2229], "bonded_neighbours_Å": {"Ge145": "H151 1.53, H150 1.53, H152 1.53, Si146 2.36", "H150": "Ge145 1.53"}, "hirshfeld_charges_e": {"Ge145": 0.18, "H150": -0.06}, "homo_lumo_gap_eV": {"r²SCAN+rVV10": 7.08, "HSE06-D3(BJ)": 7.29}}, {"state": "the adsorbed complex", "is": "a minimum off the path, the lowest that was found with the gas whole, which may lie at another site", "energy_eV": -0.74, "lengths_Å": {"Ge145–H150": 1.63, "H150–Si15": 1.75, "Ge145–Si15": 3.16}, "stiff_vibrations_per_cm": [1709, 2130, 2163, 2211, 2234, 2238], "bonded_neighbours_Å": {"Si15": "H150 1.75, Si27 2.35, Si31 2.35, Si16 2.41", "Ge145": "H152 1.52, H151 1.53, H150 1.63, Si146 2.37", "H150": "Ge145 1.63, Si15 1.75"}, "hirshfeld_charges_e": {"Si15": 0.09, "Ge145": 0.25, "H150": -0.06}, "gap_eV": {"r²SCAN+rVV10": 0.59, "HSE06-D3(BJ)": 0.96}, "dipole_e_Å": 0.1}, {"state": "the path's start", "is": "a minimum", "energy_eV": -0.64, "lengths_Å": {"Ge145–Si11": 4.34, "H150–Si15": 1.73, "Ge145–H150": 1.63}}, {"state": "the saddle", "is": "a saddle", "energy_eV": -0.5, "lengths_Å": {"Ge145–Si11": 3.1, "H150–Si15": 1.76, "Ge145–H150": 1.72}, "angles_deg": {"H150–Ge145–Si11": 70, "Ge145–H150–Si15": 150}, "stiff_vibrations_per_cm": [1724, 2071, 2118, 2181, 2224], "bonded_neighbours_Å": {"Si11": "Si27 2.34, Si23 2.38, Si12 2.38", "Si15": "H150 1.76, Si27 2.34, Si31 2.38, Si16 2.41", "Ge145": "H151 1.53, H152 1.54, H150 1.72, Si146 2.37", "H150": "Ge145 1.72, Si15 1.76"}, "hirshfeld_charges_e": {"Si11": -0.04, "Si15": 0.08, "Ge145": 0.18, "H150": -0.07}, "gap_eV": {"r²SCAN+rVV10": 0.61, "HSE06-D3(BJ)": 0.97}, "dipole_e_Å": 0.09, "other_bonds_since_the_reactants": "Si12–H148 formed"}, {"state": "the path's end", "is": "a minimum", "energy_eV": -2.37, "lengths_Å": {"Ge145–Si11": 2.38, "H150–Si15": 1.5, "Ge145–H150": 3.96}, "stiff_vibrations_per_cm": [1671, 2118, 2137, 2142, 2221, 2247], "bonded_neighbours_Å": {"Si11": "Si23 2.35, Si27 2.35, Si12 2.39, Ge145 2.38", "Si15": "H150 1.50, Si27 2.36, Si31 2.36, Si16 2.45", "Ge145": "H152 1.53, H151 1.53, Si146 2.37, Si11 2.38", "H150": "Si15 1.50"}, "hirshfeld_charges_e": {"Si11": 0.01, "Si15": 0.05, "Ge145": 0.13, "H150": -0.08}, "gap_eV": {"r²SCAN+rVV10": 0.51, "HSE06-D3(BJ)": 0.84}, "dipole_e_Å": 0.13, "other_bonds_since_the_reactants": "Si12–H148 formed"}]}, "structures": {"about": "Positions in Å of the reacting groups and the atoms that hold them, with the vacuum along +z. The slab is periodic in its plane, so two bonded atoms may be printed a cell apart. The minima and saddles are r²SCAN+rVV10's.", "the path's start": "Si11 8.28 7.71 15.24; Si12 10.53 7.72 14.54; Si15 8.58 11.51 14.70; Si16 10.92 11.55 15.27; Si23 7.78 5.88 13.80; Si27 7.81 9.51 13.75; Si31 7.80 13.54 13.80; Ge145 8.20 11.24 17.77; Si146 9.94 9.69 18.25; H147 9.31 8.57 18.98; H148 10.62 9.19 17.04; H149 10.89 10.42 19.13; H150 7.77 11.26 16.19; H151 6.82 10.90 18.35; H152 8.53 12.71 18.00", "the saddle": "Si11 8.33 7.81 15.08; Si12 10.68 7.74 14.63; Si15 8.61 11.44 14.78; Si16 10.97 11.47 15.26; Si23 7.77 5.86 13.82; Si27 7.81 9.57 13.63; Si31 7.80 13.49 13.88; Ge145 8.63 9.60 17.59; Si146 10.51 8.15 17.62; H147 10.05 6.75 17.77; H148 11.27 8.14 16.25; H149 11.64 8.46 18.54; H150 8.17 10.57 16.25; H151 7.43 8.92 18.26; H152 9.00 10.86 18.39", "the path's end": "Si11 8.40 7.71 14.90; Si12 10.77 7.71 14.62; Si15 8.47 11.54 15.01; Si16 10.90 11.51 15.32; Si23 7.77 5.77 13.73; Si27 7.79 9.67 13.75; Si31 7.82 13.47 13.81; Ge145 8.23 7.68 17.27; Si146 10.54 7.55 17.79; H147 11.03 6.21 18.18; H148 11.23 7.77 16.38; H149 11.15 8.61 18.62; H150 7.80 11.51 16.35; H151 7.49 6.47 17.84; H152 7.64 8.96 17.85"}, "run_times": ["relaxations with the learned potential PET-MAD and D3(BJ) (144 atoms): 48 s on 8 vCPUs (AMD EPYC).", "r²SCAN+rVV10 relaxation in VASP, with the learned potential PET-MAD choosing the steps, 17 runs (144 to 155 atoms): 725 to 11,727 s each on 32 vCPUs (AMD EPYC, Intel Xeon).", "r²SCAN+rVV10 single point in VASP, after a rough start in RPBE, 19 runs (144 to 152 atoms): 917 to 7,397 s each on 32 vCPUs (AMD EPYC, Intel Xeon).", "search for the step's paths with the learned potential PET-MAD and D3(BJ) (152 atoms): 3,009 s on 16 vCPUs (Intel Xeon).", "r²SCAN+rVV10 relaxation of a molecule in VASP, with the learned potential PET-MAD choosing the steps (8 atoms): 494 s on 8 vCPUs (Intel Xeon).", "r²SCAN+rVV10 single point of a molecule in VASP, after a rough start in RPBE (8 atoms): 116 s on 8 vCPUs (Intel Xeon).", "r²SCAN+rVV10 search for saddles and their ends in VASP, with the learned potential PET-MAD choosing the steps (152 atoms): 15,771 s on 32 vCPUs (AMD EPYC).", "rev-vdW-DF2 single point of a molecule in VASP, after a rough start in RPBE (8 atoms): 48 s on 8 vCPUs (AMD EPYC).", "RPBE single point of a molecule in VASP, after a rough start in RPBE (8 atoms): 29 s on 8 vCPUs (Intel Xeon).", "HSE06-D3(BJ) single point of a molecule in VASP, after a rough start in RPBE (8 atoms): 38 s on 8 vCPUs (Intel Xeon).", "rev-vdW-DF2 single point in VASP, after a rough start in RPBE, 4 runs (144 to 152 atoms): 444 to 2,080 s each on 16 vCPUs (AMD EPYC, Intel Xeon).", "RPBE single point in VASP, after a rough start in RPBE, 4 runs (144 to 152 atoms): 305 to 855 s each on 16 vCPUs (AMD EPYC, Intel Xeon).", "HSE06-D3(BJ) single point in VASP, after a rough start in RPBE, 5 runs (144 to 152 atoms): 1,220 to 2,419 s each on 32 vCPUs (AMD EPYC, Intel Xeon).", "r²SCAN+rVV10 force constants by finite differences in VASP, 4 runs (144 to 152 atoms): 8,072 to 15,781 s each on 32 vCPUs (AMD EPYC, Intel Xeon).", "r²SCAN+rVV10 force constants by finite differences in VASP (8 atoms): 1,633 s on 8 vCPUs (Intel Xeon).", "search for the lowest product with the learned potential PET-MAD and D3(BJ) (152 atoms): 384 s on 16 vCPUs (AMD EPYC).", "rev-vdW-DF2 single point in VASP, after a rough start in RPBE (152 atoms): 605 s on 32 vCPUs (AMD EPYC).", "RPBE single point in VASP, after a rough start in RPBE (152 atoms): 720 s on 32 vCPUs (Intel Xeon)."]}